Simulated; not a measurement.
{"formula": "Na5Hf2F13", "space_group": "C2/m", "property": "large polarons", "method": {"name": "r²SCAN, by Fröhlich's model and Feynman's solution of it, from the band masses, the Born charges and the vibrations at Γ", "program": "dft", "known_error": "In our tests on six simple semiconductors and halides, the electrons' coupling lay within 20% of the value that follows from measurements in five (listed by Devreese, arXiv:cond-mat/0004497) and was half of it in CuCl (whose measured phonon we took from memory), and holes, edges of d or f bands and compounds of Pb, Bi or Po weren't tested."}, "notes": ["Spin–orbit coupling is left out. Where an edge is made of the levels of Hf, other than s levels, it can change that carrier's mass severalfold, and the other values change with the mass.", "Masses are in electron masses, at the polar phonons' energy from each band edge, and α is the Fröhlich coupling. The model leaves out short-range forces, which can trap a carrier whatever its α.", "Here k is in the reciprocal vectors of the cell that is given.", "The remaining notes are on the crystal's structure and ground state.", "The gap of a halide in r²SCAN is typically 25 to 35% too narrow, by our tests."], "values": {"electron_frohlich_coupling": 4.89, "electron_polaron_binding_meV": 239, "electron_polaron_mass_m_e": 2.4, "hole_frohlich_coupling": null, "hole_polaron_binding_meV": null, "hole_polaron_mass_m_e": null, "mean_longitudinal_polar_phonon_meV": 45}, "structure": {"cell": {"a": 11.526, "b": 5.476, "c": 8.376, "beta": 97.25}, "sites": [["Na", "2a", 0, 0, 0], ["Na", "4i", 0.164, 0, 0.4278], ["Na", "4i", 0.2777, 0, 0.8456], ["Hf", "4i", 0.4268, 0, 0.2558], ["F", "2d", 0, 0.5, 0.5], ["F", "8j", 0.0619, 0.2618, 0.2498], ["F", "8j", 0.1337, 0.2741, 0.9303], ["F", "8j", 0.1814, 0.2624, 0.6429]], "relaxed_in": "r²SCAN", "starting_structure": "a measured one from the Crystallography Open Database"}, "ground_state": {"method": "r²SCAN", "program": "dft", "energy_above_hull_meV_per_atom": 0, "magnetic_order": "none"}, "notes_on_the_results": {"notes": ["ε∞ is 2.02 and ε₀ is 6.35, and 1/ε∞ − 1/ε₀, as a mean over directions, is 0.337. The longitudinal polar modes that screen most lie between 22 and 67 meV. One mean stands for them only roughly.", "Electrons, at Γ: the conductivity mass is 0.65, and α uses ⟨√m⟩² = 0.65. Summed over the polar modes, α is 4.89, and with a mean phonon of 45 meV the length √(ħ/2mω) is 11.3 Å. The polaron is bound by 239 meV, and its mass is 2.4.", "Holes, at a point near k = (0.53, 0, −0.47): the conductivity mass is 5.9, and α uses ⟨√m⟩² = 10, over 2 bands. Summed over the polar modes, α is 18.82, and with a mean phonon of 46 meV the length √(ħ/2mω) is 2.9 Å. The polaron is bound by 1870 meV, and its mass is 130000. With the band's anisotropy, the coupling is taken to add to the polaron's mass as α = 32.78 would in a round band. The bands' mixing, which is left out, would make the polaron heavier. By direction and band, the masses run from about 2.0 to 220 or more, so one mass stands for them only roughly. The polaron's binding and mass are unsure, since so strongly coupled a carrier may well trap itself and hop, which a large polaron's model doesn't describe. None of these numbers for the holes counts as a value, since in r²SCAN another valley at Γ, or a flat stretch of the band, lies within 0.05 eV of their edge, and the model leaves that out."]}, "run_times": {"this_property": ["r²SCAN DFPT Γ-point phonons, permittivity and Born charges with their ground state (20 atoms, 36 k-points, further k-points of its own for the field's response): 45 s on 16 vCPUs (Intel Xeon).", "r²SCAN single point with band energies, 2 runs (20 atoms, 36 k-points): 14 s (bands at 105 k-points) and 37 s (bands at 197 k-points) on 16 vCPUs (Intel Xeon).", "r²SCAN single point with band energies, 3 runs (20 atoms, 36 k-points): from 9 s to 23 s (both of those: bands at 5 k-points) on 4 vCPUs (Intel Xeon), summing to 50 s.", "Together these used 29 vCPU-minutes."]}}